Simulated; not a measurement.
{"material": "P6/mmm ThIr₅(10-10) on Pnnm CrB₄(100)", "family": "joints between two conductors", "design": {"substrate": "CrB4", "film": "ThIr5", "fit": 1}, "method": "One abrupt interface between two stoichiometric slabs in vacuum, at 0 K, with the film strained to the substrate. Indices are on the axes of each space group's standard setting. Each crystal was relaxed beforehand in r²SCAN+rVV10 in VASP. The learned potential PET-MAD ranked its faces and endings, and with D3 chose the arrangement, and but for magnetic metals and some other magnets set the film's thinning and inner displacements and each slab's far face, which DFT holds as they are. r²SCAN+rVV10 in our DFT code (PAW, 480 eV, dipole correction) relaxed up to 6 Å on each side of the interface, and the same atoms of each slab alone, for up to three pairs of endings. The values are those of the pair with the highest work of separation less the cost of its two cuts, which is the potential's less what the bare slabs gain in DFT.", "check_against_measurements": {"summary": "The works were compared with published values for 30 pairs. The 6 pairs of solid elements, whose values rest on estimated surface energies, were 0.27 J/m² off (root mean square), but the 24 of a metal on a carbide, nitride or boride, mostly measured as liquid drops and then raised by 28% (the median by which the solid metals' calculated surface energies exceed their liquids' measured surface tensions), were 1.3 J/m² too high on average, and their differences hardly beat predicting none (1.15 against 1.26 J/m²). The work functions of 41 faces, nearly all of elements, were 0.31 eV off, and 0.11 eV too low on average. Works between other compounds, and the distance, are unchecked. About a fifth of the library was added after this comparison: most of its magnets, ordered alloys and semimetals, every crystal of over 24 atoms, and those with Pr, Nd or a noble gas.", "properties": {"work of separation": {"bar": "missed, with an error in a change of 1.18 J/m², against a bar of 0.45 and 1.44 for predicting no change", "least_change_taken_as_resolved": "1.45 J/m²"}, "contact potential": {"bar": "missed, with an error in a change of 0.41 eV, against a bar of 0.30 and 0.82 for predicting no change", "least_change_taken_as_resolved": "0.45 eV"}}}, "warnings": ["Nothing tests how far the two crystals would react in time, or whether this interface could be grown. Other faces, endings or oxygen contents can give very different values."], "substrate": {"formula": "CrB4", "space_group": "Pnnm", "lattice_lengths_A": [4.706, 5.452, 2.845], "face": "(100)", "cells_in_the_ending": 1, "outer_planes_before_relaxing": "Cr, B₂ at 0.9 Å, B₂ at 1.4 Å, Cr at 2.4 Å", "on_the_relaxed_bare_face": "each element's outermost atom lies at a depth of 0.0 Å for Cr and 0.8 Å for B", "bare_work_function_eV": 3.77}, "film": {"formula": "ThIr5", "space_group": "P6/mmm", "lattice_lengths_A": [5.281, 5.281, 4.333], "face": "(10-10)", "cells_in_the_ending": 1, "outer_planes_before_relaxing": "Ir, Ir₂ at 0.8 Å, Ir at 1.5 Å", "on_the_relaxed_bare_face": "each element's outermost atom lies at a depth of 0.0 Å for Ir and 2.8 Å for Th", "note": "The lattice lengths are the unstrained crystal's, and the bare levels the strained film's.", "bare_work_function_eV": 5.63}, "fit": "2 cells of ThIr₅(10-10) on 3 of CrB₄(100), with [1-210] along [010], in 46.5 Å² and 111 atoms; the film is strained by +3.2% and −1.5% in the plane and −1.2% along its normal", "values": {"work_of_separation_J_per_m2": 5.44, "shortest_distance_across_A": 2.1, "contact_potential_eV": 1.86}, "standard_errors": {}, "definitions": {"work_of_separation_J_per_m2": "The energy to part the interface into two relaxed slabs, with the film still strained.", "shortest_distance_across_A": "The shortest distance between an atom of the substrate and one of the film.", "contact_potential_eV": "The film's work function less the substrate's, on the bare faces that join."}, "search": ["the learned potential PET-MAD, with D3's dispersion, relaxed 48 placings of 6 pairs of endings, and has a work of separation of 5.83 J/m² for this one", "CrB₄ ends, before relaxing and in one cell of its face, in Cr, B₂ at 0.9 Å, B₂ at 1.4 Å, Cr at 2.4 Å", "ThIr₅ ends, before relaxing and in one cell of its face, in Ir, Ir₂ at 0.8 Å, Ir at 1.5 Å"], "other_endings": ["in the same DFT with CrB₄ ending in B₂, B₂ at 0.7 Å, Cr at 1.6 Å, B₂ at 2.5 Å, which ranks 0.72 J/m² behind: contact potential +1.19 eV and work of separation 4.73 J/m², with a bare work function of 4.43 eV for CrB₄ and Ir–B nearest across (its joined cell's furthest atom, of B, moved 1.22 Å; less sure, for a rearranged joined cell and the start of a reaction or of mixing)", "in the same DFT with CrB₄ ending in B, B at 0.5 Å, Cr at 1.3 Å, B₂ at 2.2 Å (the cut goes through a plane of B₃, and leaves it partly filled, with B), which ranks 0.91 J/m² behind: contact potential +0.85 eV and work of separation 4.42 J/m², with a bare work function of 4.77 eV for CrB₄ and Ir–B nearest across (its joined cell's furthest atom, of Ir, moved 0.55 Å)"], "bonding": "shortest distance across 2.10 Å (Ir–B, the film's atom first); contacts within 1.17 times their covalent radii and 0.7 Å of both atoms' shortest: Ir–B 12.9 per nm² at 2.10–2.31 Å, Ir–Cr 25.8 per nm² at 2.43–2.87 Å", "structure": {"cell_A": [[0.0, 5.452, 0.0], [-8.535, 0.0, 0.0], [0.0, 0.0, 38.4]], "symbols": "B B B B Cr B B B B Cr B B B B Cr B B B B Cr B B B B Cr B B B B Cr B B B B Cr B B B B Cr B B B B Cr B B B B Cr B B B B Cr B B B B Cr B B B B Cr B B B B Cr B B B B Cr Th Ir Ir Ir Ir Ir Th Ir Ir Ir Ir Ir Th Ir Ir Ir Ir Ir Th Ir Ir Ir Ir Ir Th Ir Ir Ir Ir Ir Th Ir Ir Ir Ir Ir", "substrate_atoms": 75, "positions_from_the_learned_potential_A": [[-4.27, 0.83, 7.36], [-4.27, 4.33, 7.62], [-5.69, 1.75, 7.44], [-5.69, 3.4, 7.85], [-5.69, 5.44, 8.59], [-5.69, 2.03, 9.37], [-5.69, 3.71, 9.71], [-4.27, 1.0, 9.92], [-4.27, 4.73, 10.23], [-4.27, 2.73, 10.98], [-4.27, 0.72, 11.75], [-4.27, 4.47, 12.04], [-5.69, 1.74, 12.28], [-5.69, 3.44, 12.57], [-5.69, 0.0, 13.34], [-5.69, 2.0, 14.12], [-5.69, 3.71, 14.39], [-4.27, 0.98, 14.67], [-4.27, 4.72, 14.9], [-4.25, 2.74, 15.67], [-4.27, 0.8, 16.58], [-4.24, 4.52, 16.8], [-5.69, 1.8, 17.07], [-5.69, 3.59, 17.08], [-5.69, 0.02, 18.13], [-1.42, 0.83, 7.36], [-1.43, 4.33, 7.62], [-2.85, 1.75, 7.44], [-2.85, 3.4, 7.85], [-2.85, 5.44, 8.59], [-2.84, 2.03, 9.37], [-2.84, 3.71, 9.71], [-1.42, 1.0, 9.92], [-1.42, 4.73, 10.23], [-1.42, 2.73, 10.98], [-1.42, 0.72, 11.75], [-1.42, 4.47, 12.04], [-2.85, 1.74, 12.28], [-2.85, 3.44, 12.57], [-2.85, 0.0, 13.34], [-2.86, 2.0, 14.1], [-2.85, 3.71, 14.39], [-1.42, 0.99, 14.59], [-1.42, 4.75, 14.88], [-1.42, 2.71, 15.66], [-1.42, 0.69, 16.35], [-1.42, 4.47, 16.68], [-2.84, 1.74, 16.93], [-2.83, 3.51, 17.17], [-2.72, 5.45, 17.98], [-7.11, 0.83, 7.36], [-7.12, 4.33, 7.62], [-0.0, 1.75, 7.44], [-0.0, 3.4, 7.85], [-0.0, 5.44, 8.59], [-8.54, 2.03, 9.37], [-8.53, 3.71, 9.71], [-7.11, 1.0, 9.92], [-7.11, 4.73, 10.23], [-7.11, 2.73, 10.98], [-7.11, 0.72, 11.75], [-7.11, 4.47, 12.04], [0.0, 1.74, 12.28], [0.0, 3.44, 12.57], [0.0, 0.0, 13.34], [-8.52, 2.01, 14.09], [-8.53, 3.71, 14.39], [-7.1, 0.98, 14.67], [-7.11, 4.73, 14.9], [-7.14, 2.74, 15.67], [-7.11, 0.79, 16.57], [-7.14, 4.52, 16.8], [-0.01, 1.73, 16.92], [-0.02, 3.51, 17.17], [-0.13, 5.45, 17.98], [-5.7, 2.17, 30.73], [-7.82, 5.34, 31.04], [-5.69, 4.96, 29.62], [-7.83, 0.8, 28.6], [-7.83, 3.56, 28.99], [-5.69, 2.34, 27.93], [-5.74, 5.14, 26.45], [-7.83, 2.52, 26.55], [-5.69, 2.48, 25.02], [-7.82, 3.84, 24.27], [-7.82, 1.11, 24.27], [-5.69, 5.18, 23.38], [-5.69, 2.41, 22.21], [-7.92, 5.2, 21.99], [-5.69, 5.03, 20.58], [-7.62, 1.23, 19.87], [-7.93, 3.8, 19.8], [-5.69, 2.75, 19.02], [-1.43, 2.17, 30.73], [-3.56, 5.34, 31.04], [-1.42, 4.96, 29.62], [-3.56, 0.8, 28.6], [-3.56, 3.56, 28.99], [-1.42, 2.34, 27.93], [-1.47, 5.14, 26.45], [-3.56, 2.52, 26.55], [-1.42, 2.48, 25.02], [-3.55, 3.84, 24.27], [-3.55, 1.11, 24.27], [-1.42, 5.26, 23.53], [-1.43, 2.66, 21.9], [-3.45, 5.19, 21.99], [-1.42, 0.09, 20.24], [-3.76, 1.24, 19.88], [-3.44, 3.81, 19.79], [-1.42, 2.29, 18.54]], "relaxed_positions_A": [[-4.27, 0.83, 7.36], [-4.27, 4.33, 7.62], [-5.69, 1.75, 7.44], [-5.69, 3.4, 7.85], [-5.69, 5.44, 8.59], [-5.69, 2.03, 9.37], [-5.69, 3.71, 9.71], [-4.27, 1.0, 9.92], [-4.27, 4.73, 10.23], [-4.27, 2.73, 10.98], [-4.27, 0.72, 11.75], [-4.27, 4.47, 12.04], [-5.69, 1.74, 12.28], [-5.69, 3.44, 12.57], [-5.69, 0.0, 13.34], [-5.69, 2.0, 14.12], [-5.69, 3.7, 14.4], [-4.28, 0.98, 14.67], [-4.26, 4.72, 14.92], [-4.25, 2.74, 15.67], [-4.28, 0.77, 16.55], [-4.25, 4.5, 16.8], [-5.69, 1.77, 17.07], [-5.69, 3.56, 17.12], [-5.69, -0.01, 18.1], [-1.42, 0.83, 7.36], [-1.43, 4.33, 7.62], [-2.85, 1.75, 7.44], [-2.85, 3.4, 7.85], [-2.85, 5.44, 8.59], [-2.84, 2.03, 9.37], [-2.84, 3.71, 9.71], [-1.42, 1.0, 9.92], [-1.42, 4.73, 10.23], [-1.42, 2.73, 10.98], [-1.42, 0.72, 11.75], [-1.42, 4.47, 12.04], [-2.85, 1.74, 12.28], [-2.85, 3.44, 12.57], [-2.85, 0.0, 13.34], [-2.85, 2.01, 14.11], [-2.85, 3.71, 14.41], [-1.42, 0.98, 14.61], [-1.42, 4.74, 14.91], [-1.42, 2.72, 15.7], [-1.42, 0.68, 16.38], [-1.42, 4.47, 16.77], [-2.86, 1.72, 16.94], [-2.84, 3.5, 17.25], [-2.8, 5.46, 17.99], [-7.11, 0.83, 7.36], [-7.12, 4.33, 7.62], [-0.0, 1.75, 7.44], [-0.0, 3.4, 7.85], [-0.0, 5.44, 8.59], [-8.54, 2.03, 9.37], [-8.53, 3.71, 9.71], [-7.11, 1.0, 9.92], [-7.11, 4.73, 10.23], [-7.11, 2.73, 10.98], [-7.11, 0.72, 11.75], [-7.11, 4.47, 12.04], [0.0, 1.74, 12.28], [0.0, 3.44, 12.57], [0.0, 0.0, 13.34], [-8.53, 2.01, 14.11], [-8.53, 3.71, 14.41], [-7.1, 0.98, 14.67], [-7.12, 4.72, 14.92], [-7.13, 2.74, 15.67], [-7.1, 0.77, 16.55], [-7.13, 4.5, 16.8], [0.02, 1.72, 16.94], [-0.01, 3.5, 17.25], [-0.04, 5.45, 17.99], [-5.7, 2.15, 30.79], [-7.83, 5.33, 31.11], [-5.69, 4.95, 29.69], [-7.83, 0.79, 28.67], [-7.83, 3.54, 29.05], [-5.69, 2.33, 28.0], [-5.74, 5.13, 26.52], [-7.83, 2.5, 26.61], [-5.69, 2.46, 25.09], [-7.82, 3.83, 24.34], [-7.82, 1.1, 24.34], [-5.69, 5.18, 23.43], [-5.69, 2.43, 22.26], [-7.91, 5.21, 22.05], [-5.69, 4.9, 20.59], [-7.56, 1.13, 19.88], [-7.99, 3.73, 19.87], [-5.69, 2.73, 19.04], [-1.44, 2.15, 30.79], [-3.56, 5.33, 31.11], [-1.43, 4.95, 29.69], [-3.56, 0.79, 28.67], [-3.56, 3.54, 29.05], [-1.43, 2.33, 28.0], [-1.48, 5.13, 26.52], [-3.56, 2.5, 26.61], [-1.42, 2.46, 25.09], [-3.56, 3.83, 24.34], [-3.56, 1.1, 24.34], [-1.42, 5.21, 23.55], [-1.43, 2.52, 21.98], [-3.47, 5.21, 22.05], [-1.42, 0.05, 20.22], [-3.83, 1.13, 19.88], [-3.39, 3.73, 19.87], [-1.42, 2.21, 18.53]], "largest_force_eV_per_A": 0.048}, "run_times": ["structure search with the learned potential PET-MAD and D3 (111 atoms): 318 s on 16 vCPUs (AMD EPYC).", "r²SCAN+rVV10 relaxation of a slab in our DFT code, 7 runs (36 to 111 atoms): 61 to 766 s each on 16 vCPUs (AMD EPYC, Intel Xeon).", "r²SCAN+rVV10 single point of a slab in our DFT code, 7 runs (36 to 111 atoms): 37 to 380 s each on 16 vCPUs (Intel Xeon)."]}